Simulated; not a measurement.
{"formula": "Na2GeOsO6", "space_group": "P1", "property": "orbital make-up of the electronic states", "method": {"name": "r²SCAN, with Löwdin's projections of the states", "program": "our DFT code", "known_error": "In our tests on 61 crystals, our DFT code and VASP agreed within 0.05 eV on a centre and 1 point on a share nine times in ten, but another choice of orbitals often changes a share by 10 to 60% of itself, and typically moves a centre by 0.1 eV, or by 0.3 for an early metal's d and 0.7 for a metal's p."}, "notes": ["Our DFT code projects the states on free atoms' orbitals, made orthogonal by Löwdin's method, and our own script averages over energy, so counts and shares are approximate.", "A shell's centre is the mean energy of the middle 80% of its filled states, over all its element's atoms, and its marks are the means around their 10% and 90% points. Its count includes its share of the bonds, so a formally empty shell has one too.", "What a shell has below the lowest energy that is counted, as in the 2s bands of N, O and F, is left out, so its count can be short.", "Energies are from the valence-band top, and states are counted down to −12 eV, or −17 for Ge 4s. A shell may have gaps between its marks, so its centre is a mean and needn't be a level. Weight in a distant band can pull a mark far out, and the centre too.", "The shares of the highest filled and the lowest empty state are means over any states that are degenerate with them. Those within 0.3 eV can differ, since a flatter band nearby can outweigh that state.", "The rest of the states lies in shells that aren't named, such as most elements' outer s, or in no orbital, as between the atoms. Most metals' empty p shells aren't projected on, so their neighbours' counts and shares take in part of that weight.", "These states are calculated without spin–orbit coupling, which would split Os 5d.", "The remaining notes are on the crystal's structure and ground state.", "With spin–orbit coupling a gap in r²SCAN is usually too narrow, so it needn't be nearer the real one than the gap without.", "The magnetic orders were compared without spin–orbit coupling, which is strong on Os, and can change which is lowest.", "r²SCAN can choose the wrong magnetic order, or give one to a crystal that really has none."], "caution": "The crystal's structure or ground state is in some doubt; see the notes after the results.", "structure": {"cell": {"a": 5.028, "b": 5.187, "c": 5.934, "alpha": 92.47, "beta": 113.29, "gamma": 118.81}, "sites": [["Na", "1a", 0, 0, 0], ["Na", "1a", 0.4233, 0.7039, 0.1548], ["Ge", "1a", 0.3887, 0.1872, 0.5981], ["Os", "1a", 0.0363, 0.5263, 0.5624], ["O", "1a", 0.1646, 0.3709, 0.365], ["O", "1a", 0.2329, 0.3147, 0.7832], ["O", "1a", 0.4577, 0.9167, 0.7786], ["O", "1a", 0.559, 0.1628, 0.3733], ["O", "1a", 0.8559, 0.5267, 0.7893], ["O", "1a", 0.9604, 0.7897, 0.3774]], "relaxed_in": "r²SCAN", "starting_structure": "a calculated one, made by putting other elements into a structure from the Materials Project or the Crystallography Open Database and relaxing it with the learned potential PET-OMat"}, "values": {"filled_shells": {"Ge 4s": {"electrons_per_atom": 0.6, "centre_eV": -8.11, "lower_mark_eV": -9.0, "upper_mark_eV": -3.8}, "Ge 4p": {"electrons_per_atom": 0.9, "centre_eV": -5.65, "lower_mark_eV": -7.3, "upper_mark_eV": -2.9}, "Os 5d": {"electrons_per_atom": 5.0, "centre_eV": -5.19, "lower_mark_eV": -7.3, "upper_mark_eV": -0.3}, "O 2p": {"electrons_per_atom": 4.9, "centre_eV": -3.77, "lower_mark_eV": -6.9, "upper_mark_eV": -1.8}}, "shares_within_0.3_eV_of_the_valence_band_top_percent": {"O 2p": 50, "Os 5d": 45, "Ge 4p": 1, "Ge 4s": 1, "the rest": 3}, "shares_within_0.3_eV_of_the_conduction_band_bottom_percent": {"Os 5d": 51, "O 2p": 43, "Ge 4s": 2, "Ge 4p": 1, "the rest": 4}, "shares_of_the_highest_filled_state_percent": {"O 2p": 52, "Os 5d": 44, "Ge 4p": 2, "the rest": 2}, "shares_of_the_lowest_empty_state_percent": {"Os 5d": 53, "O 2p": 38, "Ge 4s": 3, "Ge 4p": 1, "the rest": 4}}, "ground_state": {"method": "r²SCAN", "program": "our DFT code", "energy_above_hull_meV_per_atom": 32, "magnetic_order": "antiferromagnetic"}, "notes_on_the_results": {"notes": ["The remaining notes are on the crystal's structure and ground state.", "The crystal's relaxation began in space group R3 with 10 atoms in the primitive cell, and didn't keep that symmetry.", "Against the structure on which the magnetic orders were first compared, the lowest one's relaxation strains the crystal by up to 3.0% and shifts atoms by up to 0.09 Å.", "Without a U, the gap in r²SCAN of a compound with moments on an open d shell can be several times too narrow."]}, "run_times": {"this_property": ["Our DFT code, r²SCAN single point with density of states (20 atoms, 120 k-points, 880-point k-mesh for the density of states, spin-polarised): 2.4 min on 16 vCPUs (AMD EPYC)."]}}